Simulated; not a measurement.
{"series": "The residual resistivity of LiAl (B32) as it loses its order", "what_changes": "the long-range chemical order, and lastly the lattice", "about": "These values are gathered from the members' own records, and the series may have further members that aren't given here. A pair of members is compared in the methods that have both. The methods disagree on it if two put it in opposite orders, each by more than any stated margin, and it's otherwise too close to tell if one is within that margin. Signs are counted likewise. A percentage is null where the mean size is within the margin. Agreement between methods doesn't show that they're right.", "quantities": [{"quantity": "the residual resistivity, in µΩ·cm", "methods_and_checks": [{"for": ["an order of 0.75", "an order of 0.00"], "about": "The Kubo–Greenwood formula on plane-wave DFT in VASP, with our own extrapolation from an added scattering rate η to none, in three random supercells of about 200 sites, with their atoms at rest after relaxations by a learned potential and then PBEsol. The cells' scatter leaves a value unsure by several per cent or more, in all the methods alike, so close members' order is unsure. We didn't calculate whether a crystal would hold so much disorder. We compared about 680 of our results with about 3 defects for each 100 sites, in PBEsol, with the dilute limit by another method and program, which they needn't match exactly. In hosts with ample carriers, about 530 defects with no spin gave a median of 0.99 times that limit, with four fifths between 0.78 and 1.22 times, and all between 0.3 and 2.5. Another 70 weak scatterers, whose limit is under 5 µΩ·cm, gave 0.8 to 2.3 times, and 34 that were run with spin 0.2 to 1.9. In semimetals and other hosts with few carriers, 46 gave 0.1 to 3.3 times. That leaves out the cases that we call unresolved and ten whose guests lay in another place, and no larger amount was compared. The functionals share these errors, so their spread is no bound on them. This method narrowly passed its lab check on crystals. r²SCAN (or PBEsol, for three with moments) was off by a factor of 1.32 on average, where our limit for passing is 1.35, against the measured residual resistivities of 21 crystals with 2 to 26% of vacancies or solutes. It gave 0.6 to 1.3 times the measured value, but 3.5 times for one nitride whose perfect crystal is unstable. It put in the right order all ten pairs that differ only in amount, and whose measured values differ by over 20%. None had interstitials or exchanged atoms, and none was of NiAl, TiN, Ru, Mo, Rh or Ir."}, {"for": ["amorphous"], "about": "The Kubo–Greenwood formula on plane-wave DFT in VASP, with our own extrapolation from an added scattering rate η to none, in three glasses of about 140 atoms that a learned potential quenched, with their atoms at rest after relaxations by a learned potential and then PBEsol. The cells' scatter leaves a value unsure by several per cent or more, in all the methods alike, so close members' order is unsure. We haven't tested the size of the glass's cell, or the speed of its quench. This method missed its lab check on glasses. r²SCAN (or PBEsol, for one with moments) was off by a factor of 1.5 on average, where our limit for passing is 1.35, against the measured resistivities of 14 amorphous alloys of transition metals with Si, Al or N. It was too low for 12 of them, and sevenfold too low for the richest in Si. It also put two of Ti with Si in the wrong order, among three pairs that differ only in composition. All were of two elements, only one had N, and none had Cu, Ru, Rh, Ir, B, C, O or two transition metals."}], "members": [{"member": "an order of 0.75", "r²SCAN": 103.0, "PBEsol": 92.3, "LDA": 91.1}, {"member": "an order of 0.00", "note": "A cell changed its shape by 13%, which a film's surroundings might not allow. So it may no longer have the named structure.", "r²SCAN": 86.4, "PBEsol": 80.7, "LDA": 80.8}, {"member": "amorphous", "r²SCAN": 153.0, "PBEsol": 138.0, "LDA": 138.0}], "agreement": {"margin": 2.0, "all methods": {"on_each_member's_sign": {"agree": 3, "disagree": 0}, "on_each_pair's_order": {"agree": 3, "disagree": 0}}, "PBEsol against r²SCAN": {"on_each_member's_sign": {"agree": 3, "disagree": 0}, "on_each_pair's_order": {"agree": 3, "disagree": 0}, "mean_difference": -10.5, "mean_absolute_difference_as_percent_of_the_mean_size": 9.2, "mean_absolute_difference_in_changes_between_members_as_percent_of_their_mean_size": 14.0}, "LDA against r²SCAN": {"on_each_member's_sign": {"agree": 3, "disagree": 0}, "on_each_pair's_order": {"agree": 3, "disagree": 0}, "mean_difference": -10.8, "mean_absolute_difference_as_percent_of_the_mean_size": 9.5, "mean_absolute_difference_in_changes_between_members_as_percent_of_their_mean_size": 14.1}}}]}